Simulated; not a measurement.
{"formula": "PdMo6Te6", "space_group": "C2", "property": "band gap", "method": {"name": "HSE06, without phonons or spin–orbit coupling, but for the values that name the coupling", "program": "dft", "known_error": "In our tests HSE06 closed several narrow gaps, of up to 0.3 eV, and an optical one of 0.75 eV. A zero can also be false where the real crystal has a lower symmetry."}, "notes": ["The calculation keeps the crystal's symmetry, so it could miss a gap that needs orbitals or charges to order, or atoms to pair."], "structure": {"cell": {"a": 17.397, "b": 4.584, "c": 9.495, "beta": 122.13}, "sites": [["Pd", "2a", 0, 0, 0], ["Mo", "4c", 0.1447, 0.7737, 0.9104], ["Mo", "4c", 0.2011, 0.2707, 0.098], ["Mo", "4c", 0.1943, 0.272, 0.8145], ["Te", "4c", 0.0281, 0.2895, 0.79], ["Te", "4c", 0.1304, 0.7728, 0.6029], ["Te", "4c", 0.1578, 0.7576, 0.2249]], "relaxed_in": "r²SCAN+rVV10", "starting_structure": "a guess, made by putting other elements into another crystal's structure, and relaxing or resizing it with learned potentials"}, "values": {"band_gap_eV": 0.0, "band_gap_with_spin_orbit_eV": 0.0}, "ground_state": {"method": "r²SCAN+rVV10", "program": "dft", "energy_above_hull_meV_per_atom": 16, "band_gap_eV": 0.0, "band_gap_with_spin_orbit_eV": 0.0, "magnetic_order": "none"}, "notes_on_the_results": {"notes": ["When HSE06 is made self-consistent with spin–orbit coupling, there is still no gap."]}, "run_times": {"this_property": ["HSE06 single point with band energies (13 atoms, 54 k-points, bands at 14 k-points): 91 s on 16 vCPUs (AMD EPYC).", "HSE06 single point (13 atoms, 54 k-points): 41 s on 16 vCPUs (AMD EPYC).", "r²SCAN+SOC single point with band energies (13 atoms, 96 k-points, with a search for the band edges over many further k-points): 2.3 min on 16 vCPUs (AMD EPYC).", "HSE06+SOC single point with band energies (13 atoms, 54 k-points, bands at 2 k-points): 8.2 min on 16 vCPUs (AMD EPYC).", "r²SCAN single point (13 atoms, 36 k-points): 18 s on 4 vCPUs (AMD EPYC).", "r²SCAN single point (13 atoms, 288 k-points): 25 s on 16 vCPUs (AMD EPYC).", "r²SCAN single point with band energies (13 atoms, 135 k-points, bands at 218 k-points): 35 s on 16 vCPUs (AMD EPYC).", "Together these used 3.7 vCPU-hours."]}}